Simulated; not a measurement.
{"formula": "NaSbS2", "space_group": "C2/c", "property": "the band gap in LAK, TASK, mTASK or HLE17, semilocal stand-ins for a hybrid", "method": {"name": "a meta-GGA made for gaps, starting from the crystal as relaxed in r²SCAN", "program": "VASP 6.6.1", "settings": {"functional": "HLE17"}, "run_in": "HLE17", "in_general": "Each meta-GGA is self-consistent on the ground state's structure and magnetic order, without spin–orbit coupling. Against measured gaps, our mean signed errors for s–p semiconductors and for insulators over 4.5 eV were: TASK +0.1 and −0.5 eV, mTASK +0.4 and +0.5, LAK −0.2 and −2.4, HLE17 −0.3 and −1.7, and r²SCAN −0.6 and −2.5. All were low for oxides with empty d shells, and TASK averaged −0.7 in oxides and fluorides. VASP gives the levels, and our own scripts find the band edges. Any check in GPAW calls Libxc through a wrapper of our own for LAK and HLE17, and makes some of its PAW files afresh.", "caveats": ["HLE17's authors scaled its exchange and correlation empirically, partly to match semiconductors' measured band gaps, and this crystal may have been among those used.", "It was published in P-1, but has C2/c within 0.1 Å."]}, "structure": {"cell": {"a": 8.285, "b": 8.328, "c": 6.863, "beta": 124.58}, "sites": [["Na", "4e", 0, 0.1343, 0.25], ["Sb", "4e", 0, 0.6015, 0.25], ["S", "8f", 0.2213, 0.4114, 0.2407]], "relaxed_in": "r²SCAN", "starting_structure": "a measured one from the Crystallography Open Database"}, "values": {"band_gap_in_HLE17_in_eV": 1.63, "excess_of_the_least_direct_gap_over_the_band_gap_in_HLE17_in_eV": 0.03}, "notes_on_the_results": {"notes": ["Band gap in HLE17, by VASP, on the structure that r²SCAN gave: 1.63 eV, indirect, from the zone-boundary point k = (0, 1, 0) to a point near k = (0.97, 0.01, −0.55). The least direct gap is 1.66 eV, at the zone-boundary point k = (0, 1, 0). Here k is in the reciprocal axes of the conventional cell.", "Band gap in r²SCAN itself, by our DFT code in the ground state: 1.20 eV, indirect, from the zone-boundary point k = (0, 1, 0) to a point near k = (0.95, 0, −0.56)."]}, "run_times": {"this_calculation": ["VASP, HLE17 ground state and band-edge search (8 atoms, 4×4×4 k-mesh): 3.4 min on 16 vCPUs (AMD EPYC)."]}}